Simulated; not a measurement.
{"film": "amorphous Ga–Zn oxide (Ga:Zn = 5:1)", "defect": "two H in an oxygen vacancy", "method": "Plane-wave PAW DFT in VASP 6.6.1, with the potentials In_d, Ga_d_GW, Zn, O and H, at 450 eV, in a periodic amorphous cell of about 72 metal atoms, made self-consistent at the one k-point (¼, ¼, ¼). Each run begins with a rough one in PBEsol, which in a charged cell gives a BRMIX warning, as it starts from neutral atoms. Every run is a single point at a structure that r²SCAN relaxed in our DFT code, in a cell that a learned potential had quenched. A defect's structure is a minimum from a search about one site. It needn't be the lowest there, nor its charge the stable one. The cell has one defect for about 100 O, and a uniform background cancels any charge. Its O are matched to the perfect film's by the least movement, which also names any vacant site, and a distance from the defect is from the nearest of that site and its H. r²SCAN and LAK are meta-GGAs, and HSE06 is a screened hybrid. A quadrupole coupling, as NMR sees it, is C_Q = eQV_zz/h, where V_zz is the largest principal value in size of the electric field gradient at the nucleus, with the atoms at rest and no spin. η is that tensor's asymmetry, from 0 to 1, and near 1 the sign of C_Q means little. Q is 2.85783 for ²H, −25.58 for ¹⁷O, 772 for ¹¹⁵In, 107 for ⁷¹Ga and 122 for ⁶⁷Zn, in mb (Pyykkö, Mol. Phys. 116, 1328, 2018), the last good to 8%. The cores are frozen, so their polarisation is left out. The atoms described are any H, any hydroxyl's O, the nearest metal to any H on metal and, where electrons are trapped, the nearby metal or pair of metals whose spheres gain most s electrons in r²SCAN. Beside an H, those must also match the metals that hold the electrons in our DFT code. If that leaves no O or no metal, the most changed one is added, which is that within 4 Å whose 1s level the defect moves most, up or down. In, Ga and Zn count as bonded to O within 2.65, 2.35 and 2.5 Å, and to H within 2.45, 2.2 and 2.25, and H to O within 1.3.", "film's_making": "The film is modelled by 8 cubic, periodic and stoichiometric cells of 174 atoms, with no surface and no hydrogen of their own. A learned potential cooled each from a melt, at 10 K/ps from 1,900 to 700 K, at no pressure. r²SCAN relaxed the cells to zero pressure, though a cube keeps a shear stress of about 1 GPa, and aged them: it put a vacancy (neutral, and +2) or a proton at each O, or a hydride beside each metal atom, relaxed, undid that and relaxed again, and kept any form that was over 0.04 eV lower with no O–O or metal–metal bond. A wider search can still find lower ones. A sputtered or ALD film isn't made so, and its structure may differ.", "known_errors": "Against PySCF's r²SCAN with all electrons in 11 small molecules, the gradients at In, Ga and Zn were on average 10 to 12% too small with the usual potentials, and 2 to 4% with semicore ones, which free the next s and p shells. With either they were about 4% too small at O, and 3% too large at H. In four cells of amorphous InGaZnO₄, semicore potentials raised In's by 10%, Ga's by 9% and Zn's by 4%. No value here is corrected for that. In five defects' cells with the usual potentials, a cutoff of 600 eV or four k-points moved an element's in r²SCAN by under 1% on average. No larger cell was tried, and no second code has repeated a film.", "lab_check": "Against seven measured couplings of Zn, Ga and O in crystalline oxides and hydroxides, r²SCAN's median miss was 20%, which misses our bar of 15%, LAK's 20% and HSE06's 18%. r²SCAN's were 20 to 26% too small at three Ga, 43% at the one Zn, and up to 17% too large at three O. With semicore potentials, which we tried afterwards, its median miss was 18%. We found none at In or H, or in a film.", "series": "Quadrupole couplings: pairs of H in oxygen vacancies in amorphous Ga–Zn oxide (Ga:Zn = 5:1)", "cell": {"name": "cell 1, site 151", "atoms_with_no_defect": "Ga60 Zn12 O102", "side_Å": 12.77, "film's_density_g/cm³": 5.2}, "charge": "0", "hydrogen_is": "two H on metals", "metals_about_the_vacant_site_in_the_perfect_film": "Ga2Zn2", "atoms_within_4_Å_of_the_defect_or_described_below,_by_their_numbers_in_this_cell,_xyz_in_Å": "the vacant site: 0.79 0.27 -1.37; H 173: 0.00 0.00 0.00; H 174: 1.47 0.15 -1.75; Ga 48: -1.23 -0.07 -0.94; Ga 29: 0.87 -0.37 -3.23; Zn 62: 1.98 -0.07 -0.04; O 88: -0.93 -0.18 -2.76; Zn 69: 0.72 2.48 -0.78; O 154: -0.31 2.26 0.88; O 99: 2.50 0.42 -3.96; O 167: 1.67 -0.24 1.92; O 157: -1.50 -1.91 -0.82; Ga 35: 0.74 1.38 2.09; O 143: 1.37 -2.16 -3.06; O 156: 2.13 1.82 0.33; O 92: 0.51 2.64 -2.72; O 87: -2.40 1.31 -0.74; O 141: 3.03 -1.63 -0.16; Ga 3: 2.61 -2.49 -1.71; Ga 39: 1.99 2.17 -3.77; O 121: -0.53 -2.36 1.91; Ga 54: -0.57 -3.14 0.26; O 89: -0.47 0.26 3.22; Ga 4: 0.58 -1.30 2.98; O 73: 4.09 -1.72 -2.77; Ga 57: -2.09 2.48 1.23; O 146: 0.15 -0.06 -5.00; O 150: 4.59 0.99 -0.24; Ga 38: 3.79 -0.83 -4.36; O 129: 1.11 -3.51 -0.37; O 111: 3.41 3.08 -3.12; O 93: -3.19 1.23 1.88; Zn 66: 4.84 -0.88 0.03", "nuclei": [{"nucleus": "²H of atom 173", "is": "an H on metal", "neighbours_(and_how_many_O_each_metal_has)": "Ga at 1.55 Å (3 O), Zn at 1.98 Å (3 O); nearest O at 2.44 and 2.56 Å; H at 2.29 Å", "C_Q_MHz": {"r²SCAN": 0.087, "LAK": 0.091, "HSE06": 0.089}, "η": {"r²SCAN": 0.07, "LAK": 0.07, "HSE06": 0.07}}, {"nucleus": "²H of atom 174", "is": "an H on metal", "neighbours_(and_how_many_O_each_metal_has)": "Ga at 1.68 Å (4 O), Zn at 1.79 Å (3 O); nearest O at 2.45 and 2.63 Å; H at 2.29 Å", "C_Q_MHz": {"r²SCAN": 0.072, "LAK": 0.074, "HSE06": 0.075}, "η": {"r²SCAN": 0.1, "LAK": 0.11, "HSE06": 0.11}}, {"nucleus": "¹⁷O of atom 154", "is": "the most changed O within 4 Å", "neighbours_(and_how_many_O_each_metal_has)": "Ga at 1.82 Å (5 O), Ga at 1.83 Å (5 O), Zn at 1.97 Å (4 O)", "from_the_defect_Å": 2.44, "in_the_perfect_film": "Ga at 1.87 Å (5 O), Ga at 1.88 Å (5 O), Zn at 2.10 Å (5 O), Ga at 2.18 Å (5 O)", "moved_from_there_Å": 0.81, "in_the_perfect_film_in_r²SCAN": {"C_Q_MHz": 2.58, "η": 0.45}, "C_Q_MHz": {"r²SCAN": 5.2, "LAK": 4.87, "HSE06": 5.36}, "η": {"r²SCAN": 0.39, "LAK": 0.42, "HSE06": 0.39}}, {"nucleus": "⁷¹Ga of atom 48", "is": "the nearest metal to an H on metal", "neighbours": "O at 1.82, 1.85 and 1.87 Å; H at 1.55 Å; nearest metal Ga at 3.10 Å", "from_the_defect_Å": 1.55, "in_the_perfect_film": "O at 1.83, 1.87, 1.90, 2.00 and 2.18 Å; nearest metal Zn at 2.88 Å", "moved_from_there_Å": 0.25, "in_the_perfect_film_in_r²SCAN": {"C_Q_MHz": 23.1, "η": 0.83}, "C_Q_MHz": {"r²SCAN": 26.2, "LAK": 26.0, "HSE06": 26.7}, "η": {"r²SCAN": 0.5, "LAK": 0.49, "HSE06": 0.49}}, {"nucleus": "⁷¹Ga of atom 29", "is": "the nearest metal to an H on metal", "neighbours": "O at 1.87, 1.87, 1.94 and 1.95 Å; H at 1.68 Å; nearest metal Ga at 2.83 Å", "from_the_defect_Å": 1.68, "in_the_perfect_film": "O at 1.87, 1.92, 1.92, 1.93 and 1.94 Å; nearest metal Ga at 2.90 Å", "moved_from_there_Å": 0.18, "in_the_perfect_film_in_r²SCAN": {"C_Q_MHz": 12.0, "η": 0.4}, "C_Q_MHz": {"r²SCAN": 14.3, "LAK": 14.5, "HSE06": 14.7}, "η": {"r²SCAN": 0.45, "LAK": 0.43, "HSE06": 0.47}}], "other_atoms_within_4_Å": {"columns": "the atom (and its neighbours), its distance from the defect in Å, C_Q in MHz in the perfect film in r²SCAN, the same here in r²SCAN, LAK and HSE06, and η here in r²SCAN", "rows": ["Zn 62 (3 O and 2 H, was 4 O) 1.79 -29.5 30.7 31.1 31.3 0.76", "O 88 (Ga3, was Ga4) 2.26 1.60 5.30 4.96 5.46 0.34", "Zn 69 (4 O, was 5 O) 2.29 27.8 -19.5 -19.8 -20.5 0.48", "O 99 (Ga3) 2.45 6.11 6.29 5.95 6.46 0.91", "O 167 (Ga2Zn) 2.56 3.04 3.04 2.83 3.17 0.64", "O 157 (Ga3) 2.56 6.18 6.00 5.60 6.19 0.13", "Ga 35 (5 O) 2.61 14.9 23.2 23.6 23.9 0.63", "O 143 (Ga3) 2.66 5.81 5.47 5.15 5.62 0.26", "O 156 (Ga2Zn2) 2.66 -2.10 -3.33 -3.13 -3.48 0.74", "O 92 (Ga2Zn) 2.75 5.28 5.95 5.67 6.07 0.45", "O 87 (Ga3) 2.84 -5.42 -5.15 -4.84 -5.38 0.85", "O 141 (GaZn3) 2.85 3.68 3.54 3.36 3.62 0.90", "Ga 3 (5 O) 2.88 -19.2 -20.8 -21.2 -21.6 0.52", "Ga 39 (4 O) 2.90 7.5 11.7 11.7 12.0 0.46", "O 121 (Ga2Zn) 3.08 5.83 5.80 5.41 5.97 0.63", "Ga 54 (4 O) 3.20 10.0 14.1 14.2 14.6 0.49", "O 89 (Ga3) 3.26 5.76 5.77 5.42 5.93 0.64", "Ga 4 (5 O) 3.30 12.8 14.0 14.1 14.5 0.80", "O 73 (Ga3) 3.37 5.85 5.77 5.44 5.91 0.53", "Ga 57 (5 O) 3.46 24.3 -30.5 -30.6 -31.7 0.66", "O 146 (Ga3) 3.52 4.25 -4.11 -3.89 -4.25 0.96", "O 150 (Ga2Zn) 3.57 4.55 5.16 4.82 5.31 0.19", "Ga 38 (4 O) 3.63 -12.8 -11.9 -12.0 -12.5 0.93", "O 129 (Ga3) 3.70 5.89 5.73 5.32 5.92 0.91", "O 111 (Ga3) 3.77 4.85 4.77 4.45 4.93 0.28", "O 93 (Ga2) 3.90 5.57 5.81 5.43 5.96 0.62", "Zn 66 (4 O) 3.95 -12.9 -13.2 -13.4 -13.7 0.28"]}, "run_times": ["r²SCAN ground state, with core levels and field gradients, in VASP, 2 runs (174 to 175 atoms): 551 to 671 s each on 16 vCPUs (AMD EPYC, Intel Xeon).", "LAK ground state, with core levels and field gradients, in VASP (175 atoms): 540 s on 16 vCPUs (Intel Xeon).", "HSE06 ground state, with core levels and field gradients, in VASP (175 atoms): 4,199 s on 16 vCPUs (Intel Xeon)."]}